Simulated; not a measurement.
{"series": "A free film of a compound in the phase α (corundum, R-3c) with (0001) faces, 5 layers of cations thick, at its crystal's own lattice, bare", "what_changes": "the compound", "about": "These values are gathered from the members' own records, and the series may have further members that aren't given here. A pair of members is compared in the methods that have both. The methods disagree on it if two put it in opposite orders, each by more than any stated margin, and it's otherwise too close to tell if one is within that margin. Signs are counted likewise. A percentage is null where the mean size is within the margin. Agreement between methods doesn't show that they're right.", "quantities": [{"quantity": "the mean surface energy of its two faces, in J/m²", "methods_and_checks": ["Single points, in VASP unless another code is named, on r²SCAN+rVV10 structures that the learned potential PET-MAD searched, at 0 K with static nuclei. One-shot HSE06 is HSE06's energy and levels on r²SCAN+rVV10's orbitals, without self-consistency. r²SCAN+rVV10's bare surface energies, as means over Wulff shapes, against 17 measured on oxides, nearly all by calorimetry on powders: 28% off on average (our mark is 25%), and 7 are too large in size; the changes between them are 79% off (mark 50%), and 37 of 49 go the right way. This missed our marks. The measurements disagree too: monoclinic ZrO2 has 3.45 J/m² by its heat of solution (Radha et al., 2009), and 1.93 by that of adsorbing water (Drazin and Castro, 2015). r²SCAN+rVV10's shifts of the outer atoms, against 18 from diffraction on TiO2, Al2O3, MgO and ZnO: 64% off on average (our mark is 40%), and 12 are too large in size; 16 of 18 have the right sign. This missed our marks. A search with twice the effort, from another seed, found a lower form, by over 0.02 J/m², in 0 of 40 bare films that keep their phase. The largest gain was 0.00 J/m², or 0% of their mean surface energy. The records give the forms so found, but a film with no such start may have missed as much."], "members": [{"member": "Al2O3", "r²SCAN+rVV10": 2.153, "r²SCAN": 1.923, "PBEsol": 1.858, "LDA": 2.03, "one-shot HSE06": 1.748, "HSE06": 1.744}, {"member": "Ga2O3", "r²SCAN+rVV10": 1.505, "r²SCAN": 1.266, "PBEsol": 1.113, "LDA": 1.297, "one-shot HSE06": 1.071}], "agreement": {"margin": 0.02, "all methods": {"on_each_member's_sign": {"agree": 2, "disagree": 0}, "on_each_pair's_order": {"agree": 1, "disagree": 0}}, "r²SCAN against r²SCAN+rVV10": {"on_each_member's_sign": {"agree": 2, "disagree": 0}, "on_each_pair's_order": {"agree": 1, "disagree": 0}, "mean_difference": -0.234, "mean_absolute_difference_as_percent_of_the_mean_size": 12.8, "mean_absolute_difference_in_changes_between_members_as_percent_of_their_mean_size": 1.4}, "PBEsol against r²SCAN+rVV10": {"on_each_member's_sign": {"agree": 2, "disagree": 0}, "on_each_pair's_order": {"agree": 1, "disagree": 0}, "mean_difference": -0.343, "mean_absolute_difference_as_percent_of_the_mean_size": 18.8, "mean_absolute_difference_in_changes_between_members_as_percent_of_their_mean_size": 15.0}, "LDA against r²SCAN+rVV10": {"on_each_member's_sign": {"agree": 2, "disagree": 0}, "on_each_pair's_order": {"agree": 1, "disagree": 0}, "mean_difference": -0.166, "mean_absolute_difference_as_percent_of_the_mean_size": 9.0, "mean_absolute_difference_in_changes_between_members_as_percent_of_their_mean_size": 13.1}, "one-shot HSE06 against r²SCAN+rVV10": {"on_each_member's_sign": {"agree": 2, "disagree": 0}, "on_each_pair's_order": {"agree": 1, "disagree": 0}, "mean_difference": -0.419, "mean_absolute_difference_as_percent_of_the_mean_size": 22.9, "mean_absolute_difference_in_changes_between_members_as_percent_of_their_mean_size": 4.5}}}, {"quantity": "the film's energy over the compound's usual crystal, in meV per cation", "methods_and_checks": ["Single points, in VASP unless another code is named, on r²SCAN+rVV10 structures that the learned potential PET-MAD searched, at 0 K with static nuclei. One-shot HSE06 is HSE06's energy and levels on r²SCAN+rVV10's orbitals, without self-consistency. r²SCAN+rVV10's bare surface energies, as means over Wulff shapes, against 17 measured on oxides, nearly all by calorimetry on powders: 28% off on average (our mark is 25%), and 7 are too large in size; the changes between them are 79% off (mark 50%), and 37 of 49 go the right way. This missed our marks. The measurements disagree too: monoclinic ZrO2 has 3.45 J/m² by its heat of solution (Radha et al., 2009), and 1.93 by that of adsorbing water (Drazin and Castro, 2015). r²SCAN+rVV10's shifts of the outer atoms, against 18 from diffraction on TiO2, Al2O3, MgO and ZnO: 64% off on average (our mark is 40%), and 12 are too large in size; 16 of 18 have the right sign. This missed our marks. A search with twice the effort, from another seed, found a lower form, by over 0.02 J/m², in 0 of 40 bare films that keep their phase. The largest gain was 0.00 J/m², or 0% of their mean surface energy. The records give the forms so found, but a film with no such start may have missed as much."], "members": [{"member": "Al2O3", "r²SCAN+rVV10": 525.0, "r²SCAN": 469.0, "PBEsol": 453.1, "LDA": 495.1, "one-shot HSE06": 426.2, "HSE06": 425.3}, {"member": "Ga2O3", "r²SCAN+rVV10": 403.8, "r²SCAN": 369.4, "PBEsol": 324.5, "LDA": 343.2, "one-shot HSE06": 360.7}], "agreement": {"margin": 3.0, "all methods": {"on_each_member's_sign": {"agree": 2, "disagree": 0}, "on_each_pair's_order": {"agree": 1, "disagree": 0}}, "r²SCAN against r²SCAN+rVV10": {"on_each_member's_sign": {"agree": 2, "disagree": 0}, "on_each_pair's_order": {"agree": 1, "disagree": 0}, "mean_difference": -45.2, "mean_absolute_difference_as_percent_of_the_mean_size": 9.7, "mean_absolute_difference_in_changes_between_members_as_percent_of_their_mean_size": 17.8}, "PBEsol against r²SCAN+rVV10": {"on_each_member's_sign": {"agree": 2, "disagree": 0}, "on_each_pair's_order": {"agree": 1, "disagree": 0}, "mean_difference": -75.6, "mean_absolute_difference_as_percent_of_the_mean_size": 16.3, "mean_absolute_difference_in_changes_between_members_as_percent_of_their_mean_size": 6.1}, "LDA against r²SCAN+rVV10": {"on_each_member's_sign": {"agree": 2, "disagree": 0}, "on_each_pair's_order": {"agree": 1, "disagree": 0}, "mean_difference": -45.2, "mean_absolute_difference_as_percent_of_the_mean_size": 9.7, "mean_absolute_difference_in_changes_between_members_as_percent_of_their_mean_size": 25.3}, "one-shot HSE06 against r²SCAN+rVV10": {"on_each_member's_sign": {"agree": 2, "disagree": 0}, "on_each_pair's_order": {"agree": 1, "disagree": 0}, "mean_difference": -71.0, "mean_absolute_difference_as_percent_of_the_mean_size": 15.3, "mean_absolute_difference_in_changes_between_members_as_percent_of_their_mean_size": 46.0}}}, {"quantity": "the film's gap, in eV", "methods_and_checks": ["Single points, in VASP unless another code is named, on r²SCAN+rVV10 structures that the learned potential PET-MAD searched, at 0 K with static nuclei. One-shot HSE06 is HSE06's energy and levels on r²SCAN+rVV10's orbitals, without self-consistency. The crystals' ionisation energies in HSE06, one-shot or self-consistent, against 9 from photoemission on oxides and GaN: 7% off on average (our mark is 10%), and 3 are too large in size; the changes between them are 71% off (mark 50%), and 24 of 27 go the right way. This missed our marks. A search with twice the effort, from another seed, found a lower form, by over 0.02 J/m², in 0 of 40 bare films that keep their phase. The largest gain was 0.00 J/m², or 0% of their mean surface energy. The records give the forms so found, but a film with no such start may have missed as much. One-shot gaps are wider than self-consistent ones by 10% in TiO2, 32% in CeO2, and within 5% of them in our other compounds that had both."], "members": [{"member": "Al2O3", "r²SCAN+rVV10": 5.33, "one-shot HSE06": 6.21, "HSE06": 6.16}, {"member": "Ga2O3", "r²SCAN+rVV10": 3.51, "one-shot HSE06": 4.64}], "agreement": {"margin": 0.05, "all methods": {"on_each_member's_sign": {"agree": 2, "disagree": 0}, "on_each_pair's_order": {"agree": 1, "disagree": 0}}, "one-shot HSE06 against r²SCAN+rVV10": {"on_each_member's_sign": {"agree": 2, "disagree": 0}, "on_each_pair's_order": {"agree": 1, "disagree": 0}, "mean_difference": 1.0, "mean_absolute_difference_as_percent_of_the_mean_size": 22.7, "mean_absolute_difference_in_changes_between_members_as_percent_of_their_mean_size": 13.7}}}, {"quantity": "the crystal's ionisation energy through the film's faces, as their mean, in eV", "methods_and_checks": ["Single points, in VASP unless another code is named, on r²SCAN+rVV10 structures that the learned potential PET-MAD searched, at 0 K with static nuclei. One-shot HSE06 is HSE06's energy and levels on r²SCAN+rVV10's orbitals, without self-consistency. The crystals' ionisation energies in HSE06, one-shot or self-consistent, against 9 from photoemission on oxides and GaN: 7% off on average (our mark is 10%), and 3 are too large in size; the changes between them are 71% off (mark 50%), and 24 of 27 go the right way. This missed our marks. A search with twice the effort, from another seed, found a lower form, by over 0.02 J/m², in 0 of 40 bare films that keep their phase. The largest gain was 0.00 J/m², or 0% of their mean surface energy. The records give the forms so found, but a film with no such start may have missed as much. One-shot gaps are wider than self-consistent ones by 10% in TiO2, 32% in CeO2, and within 5% of them in our other compounds that had both."], "members": [{"member": "Al2O3", "r²SCAN+rVV10": 6.81, "one-shot HSE06": 7.62, "HSE06": 7.5}, {"member": "Ga2O3", "r²SCAN+rVV10": 7.26, "one-shot HSE06": 8.04}], "agreement": {"margin": 0.05, "all methods": {"on_each_member's_sign": {"agree": 2, "disagree": 0}, "on_each_pair's_order": {"agree": 1, "disagree": 0}}, "one-shot HSE06 against r²SCAN+rVV10": {"on_each_member's_sign": {"agree": 2, "disagree": 0}, "on_each_pair's_order": {"agree": 1, "disagree": 0}, "mean_difference": 0.795, "mean_absolute_difference_as_percent_of_the_mean_size": 11.3, "mean_absolute_difference_in_changes_between_members_as_percent_of_their_mean_size": 6.7}}}, {"quantity": "the mean surface stress, in N/m", "methods_and_checks": ["Single points, in VASP unless another code is named, on r²SCAN+rVV10 structures that the learned potential PET-MAD searched, at 0 K with static nuclei. One-shot HSE06 is HSE06's energy and levels on r²SCAN+rVV10's orbitals, without self-consistency. It hasn't been checked against measurements. A search with twice the effort, from another seed, found a lower form, by over 0.02 J/m², in 0 of 40 bare films that keep their phase. The largest gain was 0.00 J/m², or 0% of their mean surface energy. The records give the forms so found, but a film with no such start may have missed as much."], "members": [{"member": "Al2O3", "r²SCAN+rVV10": -4.42}, {"member": "Ga2O3", "r²SCAN+rVV10": -2.92}]}]}